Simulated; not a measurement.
{"formula": "C8H11N5O3", "space_group": "P-1", "property": "band gap", "method": {"name": "HSE06, without phonons or spin–orbit coupling, but for the values that name the coupling", "program": "dft", "known_error": "In our tests on crystals of molecules or rare-gas atoms, HSE06's gap was 2 to 4.6 eV narrower than our G₀W₀'s and 3.8 narrower than one measured band gap, though 0.3 above one edge of absorption."}, "notes": ["Coordinates of k are in the reciprocal axes of the conventional cell."], "structure": {"cell": {"a": 8.049, "b": 8.311, "c": 8.656, "alpha": 72.54, "beta": 62.17, "gamma": 64.57}, "sites": [["C", "2i", 0.0394, 0.1838, 0.1714], ["C", "2i", 0.0534, 0.7184, 0.949], ["C", "2i", 0.0526, 0.1951, 0.4452], ["C", "2i", 0.1493, 0.6093, 0.1674], ["C", "2i", 0.1963, 0.5613, 0.6492], ["C", "2i", 0.2063, 0.555, 0.92], ["C", "2i", 0.4156, 0.8765, 0.7114], ["C", "2i", 0.436, 0.2998, 0.7539], ["H", "2i", 0.0511, 0.8437, 0.4262], ["H", "2i", 0.0949, 0.1441, 0.8174], ["H", "2i", 0.1023, 0.2923, 0.4572], ["H", "2i", 0.1566, 0.5956, 0.2926], ["H", "2i", 0.1804, 0.0773, 0.3964], ["H", "2i", 0.3348, 0.9173, 0.9617], ["H", "2i", 0.3901, 0.2073, 0.8718], ["H", "2i", 0.457, 0.2521, 0.64], ["H", "2i", 0.4252, 0.6907, 0.2639], ["H", "2i", 0.4533, 0.2727, 0.1138], ["H", "2i", 0.4691, 0.2167, 0.3852], ["O", "2i", 0.1782, 0.0383, 0.1549], ["O", "2i", 0.2516, 0.4947, 0.5169], ["O", "2i", 0.2794, 1.0043, 0.675], ["N", "2i", 0.0196, 0.7508, 0.1099], ["N", "2i", 0.0426, 0.7269, 0.6813], ["N", "2i", 0.2662, 0.4862, 0.0555], ["N", "2i", 0.2798, 0.4765, 0.7728], ["N", "2i", 0.4364, 0.8403, 0.8621]], "relaxed_in": "r²SCAN+rVV10", "starting_structure": "a measured one from the Crystallography Open Database"}, "values": {"band_gap_eV": 4.22, "gap_type": "indirect, but nearly direct", "valence_top_at": "zone-boundary point k = (0.5, 0, 0)", "conduction_bottom_at": "Γ", "least_direct_gap_eV": 4.24, "least_direct_gap_at": "Γ", "band_gap_with_spin_orbit_eV": 4.22}, "ground_state": {"method": "r²SCAN+rVV10", "program": "dft", "energy_above_hull_meV_per_atom": 142, "band_gap_eV": 3.42, "magnetic_order": "none"}, "notes_on_the_results": {"notes": ["Spin–orbit coupling doesn't change the gap in r²SCAN on this structure, and so is taken not to change HSE06's."]}, "run_times": {"this_property": ["HSE06 single point with band energies (54 atoms, 3×3×3 k-mesh, bands at 7 k-points): 33 s on 32 vCPUs (Intel Xeon).", "r²SCAN single point, 2 runs (54 atoms): 8 s (3×3×3 k-mesh) and 19 s (120 k-points) on 16 vCPUs (AMD EPYC).", "r²SCAN single point with band energies, 2 runs (54 atoms, 3×3×3 k-mesh): 10 s (bands at 29 k-points) and 23 s (bands at 120 k-points) on 16 vCPUs.", "r²SCAN+SOC single point with band energies (54 atoms, 3×3×3 k-mesh, with a search for the band edges over many further k-points): 31 s on 16 vCPUs (AMD EPYC).", "Together these used 42 vCPU-minutes.", "Of these, the runs added for a study of the band edges with spin–orbit coupling (methods run: r²SCAN, r²SCAN+SOC) used 24 vCPU-minutes.", "A calculation may also rest on runs that weren't added for it."]}}